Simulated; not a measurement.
{"formula": "Zr3NiRh2Zn3", "space_group": "P-62m", "property": "relaxed structure and formation energy", "method": {"name": "r²SCAN", "program": "dft", "known_error": "On alloys and other crystals with few anions or none in our tests, it missed measured formation enthalpies by 0.05 eV per atom and volumes by 1.5% on average. Its competing phases and elements may have used any of our builds. Put on one zero, their energies agreed within 0.13 meV per atom in nine of ten, but about one magnetic run in fifty ended in another state."}, "notes": ["A learned potential took the relaxation's first steps, and DFT finished it. No distortion of lower symmetry was looked for, except any that an order of spins or orbitals brings, so the crystal may be unstable against one.", "The hull is built from a list of measured and predicted phases of these elements, in the same method. Most of those were relaxed by a learned potential and then loosely by DFT, which in a few left the potential's cell as it was.", "In our tests the cohesive energies of 22 transition metals missed by 0.4 eV per atom on average, and a compound carries its elements' errors in proportion.", "The states at the Fermi level are averaged over about 0.1 eV.", "The formation energy is relative to ω-Zr (lower in r²SCAN than its usual form), ferromagnetic fcc Ni, fcc Rh and hcp Zn.", "Our list of phases has no other structure of this formula, so none was compared."], "structure": {"cell": {"a": 7.021, "c": 3.441}, "sites": [["Zr", "3f", 0.4027, 0, 0], ["Ni", "1a", 0, 0, 0], ["Rh", "2d", "1/3", "2/3", 0.5], ["Zn", "3g", 0.7514, 0, 0.5]], "relaxed_in": "r²SCAN", "before_relaxation": {"source": "a calculated one from the Open Quantum Materials Database", "space_group": "P-62m", "cell": {"a": 7.064, "c": 3.478}, "sites": [["Zr", "3f", 0.4019, 0, 0], ["Ni", "1a", 0, 0, 0], ["Rh", "2d", "1/3", "2/3", 0.5], ["Zn", "3g", 0.7499, 0, 0.5]]}}, "values": {"formation_energy_eV_per_atom": -0.61, "energy_above_hull_meV_per_atom": 30, "cohesive_energy_eV_per_atom": 4.72, "band_gap_eV": 0.0, "states_at_fermi_level_per_eV_per_atom": 0.66, "unenhanced_sommerfeld_coefficient_mJ_per_K2_per_mol_of_atoms": 1.55, "density_g_per_cm3": 8.3, "volume_Å3_per_atom": 16.32, "magnetic_order": "none", "dimensions_of_bonding": 3, "is_polar": false, "nearest_neighbours_Å": {"Ni–Zn": 2.45, "Rh–Zn": 2.69, "Zr–Rh": 2.74}, "neighbours": {"Zr": "4 Rh at 2.74 Å, 1 Ni at 2.83 Å, 6 Zn (2 at 2.99 and 4 at 3.01 Å) and 2 Zr at 3.44 Å", "Ni": "6 Zn at 2.45 Å and 3 Zr at 2.83 Å", "Rh": "3 Zn at 2.69 Å and 6 Zr at 2.74 Å", "Zn": "2 Ni at 2.45 Å, 2 Rh at 2.69 Å, 6 Zr (2 at 2.99 and 4 at 3.01 Å) and 2 Zn at 3.02 Å"}, "shortest_distances_of_other_pairs_Å": {"Ni–Ni": 3.44, "Rh–Rh": 3.44}, "lowest_mixture_of_other_formulas": [{"formula": "ZrRhZn", "space_group": "Cmcm", "share_of_atoms": 0.667, "formation_energy_eV_per_atom": -0.735, "structure_is_from": "Alexandria"}, {"formula": "ZrNiZn", "space_group": "P-62m", "share_of_atoms": 0.333, "formation_energy_eV_per_atom": -0.448, "structure_is_from": "OQMD"}], "energy_above_that_mixture_meV_per_atom": 30}, "notes_on_the_results": {"notes": ["No lower state came from starting with parallel or opposed spins."]}, "run_times": {"relaxation_and_ground_state": ["The learned potential PET-OMat, first guess at the structure, which DFT may not use (9 atoms): 9 s on 4 vCPUs (AMD EPYC).", "r²SCAN single point, 9 runs: from 10 s (9 atoms, 250 k-points, light settings) to 32 s (18 atoms, 5×5×5 k-mesh, spin-polarised, light settings) on 4 vCPUs (AMD EPYC), summing to 2.8 min.", "r²SCAN single point, 3 runs (18 atoms, 180 k-points, spin-polarised, light settings): 23 to 29 s each on 16 vCPUs (AMD EPYC), summing to 77 s.", "r²SCAN relaxation (9 atoms, 297 k-points, 5 steps): 25 s on 4 vCPUs (AMD EPYC).", "r²SCAN single point with band energies (9 atoms, 432 k-points, bands at 158 k-points): 14 s on 16 vCPUs (AMD EPYC).", "Together these used 38 vCPU-minutes."]}}